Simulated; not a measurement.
{"formula": "Sc8CoCu2", "space_group": "P-1", "property": "magnetic ground state among collinear orders", "method": {"name": "r²SCAN", "program": "dft", "known_error": "On metals of V to Ni other than oxides and halides in our tests, it told rightly whether a magnet has a net moment or is an antiferromagnet in 82 of 96, made strong magnets' net moments 14% too large on average, and gave moments to 13 of 22 that have no magnetic order. Its competing phases and elements may have used any of our builds. Put on one zero, their energies agreed within 0.13 meV per atom in nine of ten, but about one magnetic run in fifty ended in another state."}, "notes": ["The moments are spins alone, and a site's is that within a sphere whose radius is about 0.4 of its atom's shortest bond.", "A label such as Sc4 counts that element's sites, in the structure's order.", "r²SCAN puts the magnetic metals Cr, Fe and Co too low in energy beside many of their compounds, so one that has been made can seem unstable, most of all where that element is among its competing phases.", "Plain r²SCAN's moments in the antiferromagnetic metals that we tested were about right where the measured ones are large, but 1 to 2 μB too high where those are about 2 μB or less. Plain r²SCAN also gives moments, small or large, to many metals that have no magnetic order."], "caution": "Some of these results are doubtful; see the notes after them.", "structure": {"cell": {"a": 4.973, "b": 6.298, "c": 8.351, "alpha": 108.63, "beta": 93.59, "gamma": 111.66}, "sites": [["Sc", "2i", 0.0361, 0.1517, 0.7517], ["Sc", "2i", 0.2266, 0.4275, 0.2358], ["Sc", "2i", 0.3541, 0.8141, 0.6121], ["Sc", "2i", 0.3813, 0.7417, 0.9939], ["Co", "1a", 0, 0, 0], ["Cu", "2i", 0.2467, 0.3517, 0.5347]], "relaxed_in": "r²SCAN", "starting_structure": "a calculated one from the Alexandria database"}, "values": {"magnetic_order": "antiferromagnetic", "kind_of_order_is_decided_in_this_method": true, "net_moment_μB_per_formula_unit": 0.0, "site_moments_μB": {"Sc4": [0.07, -0.07], "Sc2": [0.13, -0.13], "Co": [0.97, -0.97]}, "list_of_orders": [{"order": "the ground state's order (spins opposed in none of the Co–Co pairs at 4.97 Å, all at 6.30 Å and all at 8.35 Å)", "energy_meV_per_magnetic_atom": -12.7}, {"order": "spins opposed in none of the Co–Co pairs at 4.97 Å, all at 6.30 Å and none at 8.35 Å", "energy_meV_per_magnetic_atom": -8.3}, {"order": "parallel spins", "energy_meV_per_magnetic_atom": 0}, {"order": "spins opposed in none of the Co–Co pairs at 4.97 Å, none at 6.30 Å and all at 8.35 Å", "energy_meV_per_magnetic_atom": 2.6}, {"order": "spins opposed in all of the Co–Co pairs at 4.97 Å, all at 6.30 Å and none at 8.35 Å", "energy_meV_per_magnetic_atom": 10.7}]}, "ground_state": {"method": "r²SCAN", "program": "dft", "energy_above_hull_meV_per_atom": 87}, "notes_on_the_results": {"notes": ["By their coarse meshes of k-points, the list's energies can be several meV off.", "The crystal's relaxation began in space group C2/m with 11 atoms in the primitive cell, and didn't keep that symmetry.", "Another structure of this formula, one from Alexandria in space group C2/m, lies 85 meV per atom below the crystal.", "Spins are parallel out to 4.97 Å, and opposed in all of the Co–Co pairs at 6.30 Å and in all at 6.42 Å. The spins form alternating (0 1 −1) layers, 5.5 Å apart.", "This is the lowest state found from 19 collinear starts. The list's distances and energies, per Co, are from rougher runs with fewer k-points, on one structure close to the final one. With the two compared states relaxed and with the full k-points, this state lies 13.0 meV per Co below parallel spins. The list leaves out further states.", "Parallel spins end 88 meV per Co lower from a later start than from their first one, which may come from another structure, other moments or another filling of the orbitals."]}}